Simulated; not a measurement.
{"formula": "PrNi2As2", "space_group": "P4/nmm", "property": "electric field gradients and quadrupole couplings", "method": {"name": "r²SCAN", "program": "our DFT code", "known_error": "In our tests on 74 crystals, 83 quadrupole couplings of various elements lay typically 10% from the measured ones, and within 25% four times in five, though small ones can be far off."}, "notes": ["The gradients are for atoms at rest. Vzz is the tensor's principal value of largest size. A coupling is the size of eQVzz/h, for the isotope's tabulated quadrupole moment Q (Stone, IAEA, INDC(NDS)-0833, 2021). A site's number counts its element's sites in the structure's order.", "In our tests on five metals of lanthanides with 4f in the core, each relaxed in both codes, our DFT code's and VASP's gradients at atoms other than the lanthanide and Pt differed by up to a quarter, and small ones and their asymmetries by more.", "Any hyperfine field from the 4f moments of Pr is left out.", "The remaining notes are on the crystal's structure and ground state.", "Pr is calculated as trivalent, with its 4f electrons held in the core, so their moment and levels are left out. Its PAW file is pslibrary's, regenerated with an added f projector that was set by agreement with VASP."], "caution": "Some of these results are doubtful; see the notes after them.", "structure": {"origin_choice": 2, "cell": {"a": 4.216, "c": 9.408}, "sites": [["Pr", "2c", 0.25, 0.25, 0.2474], ["Ni", "2a", 0.75, 0.25, 0], ["Ni", "2c", 0.25, 0.25, 0.6162], ["As", "2b", 0.75, 0.25, 0.5], ["As", "2c", 0.25, 0.25, 0.8721]], "relaxed_in": "r²SCAN", "starting_structure": "a calculated one from the Materials Project"}, "values": {"sites": {"Pr": {"Vzz_1e21_V_per_m2": null}, "Ni1": {"Vzz_1e21_V_per_m2": 0.37, "asymmetry": 0.0, "isotope": "61Ni", "quadrupole_coupling_size_MHz": 1.43, "highest_NQR_line_MHz": 0.717}, "Ni2": {"Vzz_1e21_V_per_m2": null}, "As1": {"Vzz_1e21_V_per_m2": -11.1, "asymmetry": 0.0, "Vzz_axis": "along c", "isotope": "75As", "quadrupole_coupling_size_MHz": 83.4, "highest_NQR_line_MHz": 41.7}, "As2": {"Vzz_1e21_V_per_m2": 1.4, "asymmetry": 0.0, "Vzz_axis": "along c (towards a neighbouring Ni)", "isotope": "75As", "quadrupole_coupling_size_MHz": 10.5, "highest_NQR_line_MHz": 5.27}}}, "ground_state": {"method": "r²SCAN", "program": "our DFT code", "energy_above_hull_meV_per_atom": 0, "magnetic_order_without_4f_moments": "none"}, "notes_on_the_results": {"notes": ["In 10²¹ V/m², Vzz comes out as −0.09 (asymmetry 0.00) at Pr. That isn't given as a value, since the 4f electrons are frozen as a round shell, which leaves out their own gradient.", "In 10²¹ V/m², Vzz comes out as −0.2 (asymmetry 0.00) at Ni2. That isn't given as a value, since it changes much with the k-points.", "By Löwdin's projections, As1's p orbital along the axis of Vzz holds 1.34 electrons, and the two across it 1.16 each on average; As2's p orbital along the axis of Vzz holds 1.30 electrons, and the two across it 1.31 each on average. These counts move charge from anions to cations, so they compare only between sites with like neighbours, and to about 0.03 electron. In our tests an imbalance of under 0.2 electron followed the gradient poorly.", "The gradient at Ni1 is less sure than the known error says. In our repeats of gradients over 0.3 × 10²¹ V/m² that passed our other checks, our DFT code's and VASP's sizes differed by over a quarter at 17 of 48 sites of Ni and 12 of 44 of Ir, against 4% of all others.", "At Ni1, a coarser mesh of k-points may change the gradient by up to a quarter, or by 0.04 × 10²¹ V/m² where it is small.", "The remaining notes are on the crystal's structure and ground state.", "Learned potentials relaxed some other structures of this formula and put them higher, and DFT didn't calculate them, so one may still be lower."]}, "run_times": {"this_property": ["Our DFT code, r²SCAN single point with electric field gradients (10 atoms, 2,352 k-points): 22 s on 16 vCPUs (AMD EPYC).", "Our DFT code, r²SCAN single point with electric field gradients (10 atoms, 1,152 k-points): 46 s on 4 vCPUs (AMD EPYC).", "Our DFT code, r²SCAN single point (10 atoms, 576 k-points): 37 s on 4 vCPUs (AMD EPYC).", "Together these used 11 vCPU-minutes."]}}